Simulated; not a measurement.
{"property": "core-level binding energies and their shifts (XPS)", "surface": "bare β-Si₃N₄(0001)", "species": "EtOH (ethanol), after a reaction on the surface. It is split into C2H5O (bonded to the surface's Si) and H (bonded to the surface's N). Within the adsorbate 1 O–H bond opened.", "structure_from": "r²SCAN+rVV10 in our DFT code relaxed it, after a search with a learned potential. That search was for the whole adsorbate and met this product on the way, so other products may lie lower, and the barrier to it wasn't calculated. In that functional it lies at -4.03 eV from the clean slab and the free adsorbate.", "series": ["Core levels of the products of the adsorption of water and the alcohols, ROH, on bare β-Si₃N₄(0001), changing the group R", "Core levels of the products of the adsorption of ethyl compounds, EtX, on bare β-Si₃N₄(0001), changing the head group X", "Core levels of the products of the adsorption of EtOH on β-Si₃N₄(0001), changing how the surface is ended"], "slab": "The slab was cut from the bulk crystal, with five atomic planes. Its lowest layers are held at the bulk's places, and their cut bonds are capped with H. Its top was annealed with the learned potential PET-MAD-S 1.6, and r²SCAN+rVV10 then chose among several forms. Here its cell has 45 Si, 60 N, 24 H, 2 C and O in all, on 1.50 nm², which makes 0.67 of the added species per nm². This is the cleaved face, whose threefold Si and twofold N atoms have states in the gap. The crystal's own narrow channels run straight through the slab, to its held back. The clean face is metastable, as a rearranged form of a slab of 123 atoms lies about 1.5 eV lower in r²SCAN+rVV10.", "definition": "A binding energy is the energy that takes one electron out of that atom's core shell, with the other electrons relaxed and the nuclei held, as in the main line of an X-ray photoelectron spectrum (XPS). It counts from the clean face's vacuum level, with the substrate's own lines held where they are on the clean face, as spectra are aligned in practice. A measured spectrum counts from the sample's Fermi level, and so lies several eV lower, so it's the distances between the lines here, the substrate's included, that compare with one. A shift is this line less the other, so that a positive one is a higher binding energy. Its initial-state part is the change in the depth of the shell's Kohn–Sham level without a hole, and its final-state part is the rest, which is negative where the hole is better screened. Satellites, multiplets and vibrations are left out.", "method": "Plane-wave PAW DFT in VASP 6.6.1, in r²SCAN, HSE06 and PBEsol, all on that one structure, with a cutoff of 450 eV, real-space projectors, Gaussian smearing of 0.05 eV, the Γ point, and the Coulomb kernel cut off across the vacuum. The PAW files are Si_GW, N_GW, H, C and O. Each energy is the difference of two self-consistent total energies, with and without the hole (ΔSCF). The hole is spherical and has no spin, and the rest of the core is frozen. The runs have no spin. The electron leaves the slab. Our own classical correction turns the thin slab, with a hole in every cell, into a thick solid with one hole. It treats the hole as a charge in a layered dielectric (after Komsa and Pasquarello, Phys. Rev. Lett. 110, 095505, 2013), whose permittivity is the slab's own answer to a field in r²SCAN. With a hole the bands' fillings are held, with few or no empty bands, so VASP's warnings of too few bands and of their order are expected. The energy is minimised until a step gains under 3 meV, or for at most 16 steps (twice, if those still gain over 30), in PBEsol from the ground state's orbitals, and then in each other functional from the last one's. That aims at the state which grows out of the ground state, though where the hole pulls an empty level down, electrons can drift into it. Charges are Bader's, from critic2, and count the hole's own. They're only a rough guide to a shift, since a hole makes its atom's basin swell, and the border between two atoms of one element moves easily. So a species' gain of Bader electrons overstates what the hole draws from the slab, most of all where its atom is bonded to the surface. A bond here is a distance within about 0.4 Å of the sum of two covalent radii.", "scale": "The calculation gives only differences, so each functional is made to match one measured line of each element, which no shift depends on: O 1s at 539.9 eV in H2O gas (as given by Ozaki et al., 2016); C 1s at 290.84 eV in CH4 gas (as given by Wang and Chong, 2025); Si 2p3/2 at 107.1 eV in SiH4 gas (our estimate from the 107.3 eV that Ozaki et al., 2016 give for Si 2p, which we take for the doublet's centre); N 1s at 405.52 eV in NH3 gas (as given by Jana and Herbert, 2023).", "known_errors": "Our lab check was on OH, water and small molecules on oxides, half of them on TiO₂. r²SCAN missed 14 measured shifts between two lines of one element in one sample by 0.30 eV on average, or 11% of their mean size (HSE06 by 0.31 eV and PBEsol by 0.29 eV), and by 1.1 at most, and had the right sign in 14 of the 14 of 0.2 eV or more. It missed 4 distances between lines of unlike elements by 0.34 eV on average, or 0.16% (HSE06 by 0.26 eV and PBEsol by 0.53 eV), and by 0.5 at most. That met our own marks. It had no case like this one, with such a species on this sort of substrate, so these values' errors may be larger. On the molecules by which we chose the PAW files, r²SCAN's shifts differed on average from those of all-electron PySCF, whose whole core relaxes, by 0.03 eV for O (2%; 8 molecules; 0.05 eV in the final-state part alone), 0.05 eV for C (1%; 10 molecules; 0.03 eV in the final-state part alone), 0.18 eV for Si (7%; 6 molecules; 0.11 eV in the final-state part alone) and 0.04 eV for N (1%; 8 molecules; 0.02 eV in the final-state part alone). In tests on a few insulators and semiconductors, a line moved by 0.03 eV on average and 0.16 at most with the holes twice as far apart, at the same coverage (21 holes, in PBEsol); by 0.03 eV on average and 0.10 at most with a thicker slab (9 holes, in PBEsol); by 0.01 eV on average and 0.08 at most with a finer k-mesh (15 holes, in PBEsol); by 0.03 eV on average and 0.13 at most with a cutoff of 600 eV and exact projectors (9 holes, in r²SCAN). Between our thin slabs of one compound, the distance of the substrate's own lines from each other varies by up to about 0.4 eV (0.7 in SrTiO₃). No shift of a surface species from a free molecule was checked against measurements, and such a one also has the error of the face's vacuum level. The lines are for this coverage, and include the field of the species in the other cells. In three PBEsol tests outside metals, a quarter of the coverage moved a line by 0.14 to 0.37 eV, or 14 to 27% of the species' change to the vacuum level. A line also depends on its structure: bonds 0.02 Å shorter moved one molecule's Hf 4f by 0.22 eV.", "substrate": {"about": "Its own lines are of a hole on one atom near the clean slab's middle, which is only 3 Å under its outermost atoms, moved by their initial-state shifts to the mean of that element's atoms there.", "binding_energy_eV": {"Si 2p3/2": {"r²SCAN": 106.81, "HSE06": 106.81, "PBEsol": 106.73}, "N 1s": {"r²SCAN": 402.64, "HSE06": 402.66, "PBEsol": 402.81}}, "standard_deviation_of_those_atoms'_levels_in_r²SCAN_eV": {"Si": 0.15, "N": 0.25}, "electronic_permittivity_in_the_slab's_middle_in_r²SCAN": 4.3, "change_of_the_vacuum_level_from_the_clean_face's_in_r²SCAN_eV": -0.28}, "lines": [{"line": "O 1s", "atom": "O1", "which_is": "O in C2H5O, bonded to C, and to Si of the surface", "atoms_like_it_with_itself": 1, "bond_lengths_ang": {"C": [1.43], "surface Si": [1.6]}, "height_over_the_clean_face's_outermost_heavy_atom_ang": 1.2, "binding_energy_eV": {"r²SCAN": 537.1, "HSE06": 537.04, "PBEsol": 537.23}, "shifts": [{"from": "free EtOH's O bonded to H and C", "eV": {"r²SCAN": -1.67, "HSE06": -1.72, "PBEsol": -1.6}, "initial-state_part_in_r²SCAN_eV": 0.41, "final-state_part_in_r²SCAN_eV": -2.08}], "in_r²SCAN": {"bader_charge_without_and_with_the_hole_e": [-1.41, -0.8], "species'_gain_of_bader_electrons_with_the_hole": 0.19, "correction_for_the_hole's_images_already_included_eV": 2.11}}, {"line": "C 1s", "atom": "C2", "which_is": "C in C2H5O, bonded to 2 H, O and C", "atoms_like_it_with_itself": 1, "bond_lengths_ang": {"H": [1.09, 1.09], "O": [1.43], "C": [1.51]}, "height_over_the_clean_face's_outermost_heavy_atom_ang": 2.0, "binding_energy_eV": {"r²SCAN": 291.31, "HSE06": 291.33, "PBEsol": 291.32}, "shifts": [{"from": "free EtOH's C bonded to 2 H, O and C", "eV": {"r²SCAN": -1.03, "HSE06": -1.05, "PBEsol": -1.04}, "initial-state_part_in_r²SCAN_eV": 0.31, "final-state_part_in_r²SCAN_eV": -1.34}], "in_r²SCAN": {"bader_charge_without_and_with_the_hole_e": [0.49, -0.55], "species'_gain_of_bader_electrons_with_the_hole": 0.13, "correction_for_the_hole's_images_already_included_eV": 2.23}}, {"line": "C 1s", "atom": "C3", "which_is": "C in C2H5O, bonded to 3 H and C", "atoms_like_it_with_itself": 1, "bond_lengths_ang": {"H": [1.09, 1.09, 1.09], "C": [1.51]}, "height_over_the_clean_face's_outermost_heavy_atom_ang": 3.2, "binding_energy_eV": {"r²SCAN": 289.96, "HSE06": 289.95, "PBEsol": 289.99}, "shifts": [{"from": "free EtOH's C bonded to 3 H and C", "eV": {"r²SCAN": -0.78, "HSE06": -0.8, "PBEsol": -0.78}, "initial-state_part_in_r²SCAN_eV": 0.25, "final-state_part_in_r²SCAN_eV": -1.03}], "in_r²SCAN": {"bader_charge_without_and_with_the_hole_e": [0.04, -1.09], "species'_gain_of_bader_electrons_with_the_hole": 0.09, "correction_for_the_hole's_images_already_included_eV": 2.43}}, {"line": "Si 2p3/2", "atom": "Si4", "which_is": "surface Si bonded to 3 N, and to O of the species", "atoms_like_it_with_itself": 1, "bond_lengths_ang": {"N": [1.71, 1.74, 1.8], "species O": [1.6]}, "height_over_the_clean_face's_outermost_heavy_atom_ang": -0.2, "binding_energy_eV": {"r²SCAN": 107.26, "HSE06": 107.28, "PBEsol": 107.14}, "shifts": [{"from": "the substrate's own line", "eV": {"r²SCAN": 0.45, "HSE06": 0.47, "PBEsol": 0.42}, "initial-state_part_in_r²SCAN_eV": 0.16, "final-state_part_in_r²SCAN_eV": 0.29}], "in_r²SCAN": {"bader_charge_without_and_with_the_hole_e": [3.12, 3.14], "correction_for_the_hole's_images_already_included_eV": 1.92}}, {"line": "N 1s", "atom": "N5", "which_is": "surface N bonded to H and 2 Si", "atoms_like_it_with_itself": 1, "bond_lengths_ang": {"H": [1.01], "Si": [1.71, 1.71]}, "height_over_the_clean_face's_outermost_heavy_atom_ang": -0.3, "binding_energy_eV": {"r²SCAN": 403.4, "HSE06": 403.41, "PBEsol": 403.51}, "shifts": [{"from": "the substrate's own line", "eV": {"r²SCAN": 0.77, "HSE06": 0.75, "PBEsol": 0.69}, "initial-state_part_in_r²SCAN_eV": 0.18, "final-state_part_in_r²SCAN_eV": 0.59}], "in_r²SCAN": {"bader_charge_without_and_with_the_hole_e": [-1.96, -1.55], "correction_for_the_hole's_images_already_included_eV": 1.87}}], "agreement_of_the_functionals": {"shifts_whose_sign_they_agree_on": 5, "shifts_whose_sign_they_disagree_on": 0, "their_mean_span": "0.06 eV, or 6% of the shifts' mean size"}, "clean_face's_top_atoms'_binding_energies_in_r²SCAN_eV": ["N bonded to 3 Si, 0.0 Å deep: 404.16", "Si bonded to 3 N, 0.5 Å deep: 107.24", "N bonded to 2 Si, 0.2 Å deep: 401.74", "Si bonded to 4 N, 1.6 Å deep: 106.64", "N bonded to 3 Si, 1.7 Å deep: 402.12", "N bonded to 3 Si, 1.7 Å deep: 402.98"], "structure": {"about": "In Å, with z along the outward normal. The atoms with lines are numbered, and the rest of the species and the slab's nearest atoms follow.", "cell_ang": [[13.158, 0.0, 0.0], [-6.579, 11.395, 0.0], [0.0, 0.0, 22.0]], "atoms": ["O1 0.00 0.00 0.00", "C2 1.15 -0.34 0.78", "C3 0.70 -1.20 1.93", "Si4 -0.26 0.77 -1.38", "N5 -1.95 0.99 -1.50", "H 0.24 -2.12 1.56", "H -0.03 -0.68 2.55", "H 1.55 -1.47 2.55", "H 1.62 0.58 1.13", "H 1.87 -0.87 0.15", "H -2.41 1.38 -0.69", "Si -2.92 1.03 -2.91", "N 0.22 0.01 -2.87", "N 0.46 2.42 -1.25", "N 0.53 -2.46 -1.47", "N 2.92 1.02 -1.46", "N -3.93 2.41 -2.88", "N -3.98 -0.36 -2.94", "N -1.96 0.97 -4.37", "Si 2.12 2.39 -1.70", "Si -0.23 0.80 -4.36", "Si 0.93 -1.58 -2.85", "Si -0.32 3.86 -1.72", "N -1.49 3.72 -2.95", "N 2.65 -1.39 -2.90", "N 0.47 2.40 -4.37", "Si -4.45 -1.43 -1.71", "Si 3.35 0.19 -2.85", "Si -3.22 3.99 -2.85"]}, "run_times": ["the ground state of a slab in VASP, in PBEsol and then r²SCAN and then HSE06, with its answer to a field (132 atoms): 1,887 s on 16 vCPUs (AMD EPYC).", "a core hole of a slab in VASP, in PBEsol and then r²SCAN and then HSE06, 5 runs (132 atoms): 574 to 852 s each on 16 vCPUs (AMD EPYC, Intel Xeon)."]}